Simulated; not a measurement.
{"formula": "NaAlGeSe3", "space_group": "P2_1/m", "property": "refractive index and optical absorption", "method": {"name": "r²SCAN+rVV10 by independent particles, moved to HSE06's gap, without excitons, local fields, phonons or spin–orbit coupling", "program": "dft", "known_error": "In our tests on 54 crystals with direct gaps over 1.2 eV, it missed the refractive index measured below the gap by 3% on average, while Abbe numbers were about a quarter too high, and absorption near the edge was often only half the measured."}, "notes": ["Local fields would lower the index and the absorption most for light polarised perpendicular to its layers. In our tests on four layered semiconductors, that index less the one within the layers was 0.2 to 0.6 too high, so a large birefringence may be half the real one, and a small one many times too small or of the wrong sign.", "The onsets share the error of HSE06's gap. In our tests on 150 semiconductors to which it gave 1 to 4 eV, HSE06 missed the measured gap by 0.3 eV on average, and was up to about 1 eV too narrow in ionic ones.", "Coordinates of k are in the reciprocal axes of the conventional cell.", "The remaining notes are on the crystal's structure and ground state.", "The gap in r²SCAN+rVV10 is typically 20 to 30% too narrow, by our tests."], "caution": "Some of these results are doubtful; see the notes after them.", "structure": {"cell": {"a": 6.931, "b": 3.749, "c": 10.81, "beta": 101.77}, "sites": [["Na", "2e", 0.0431, 0.25, 0.1624], ["Al", "2e", 0.5448, 0.25, 0.1497], ["Ge", "2e", 0.381, 0.25, 0.5579], ["Se", "2e", 0.2773, 0.25, 0.9472], ["Se", "2e", 0.6377, 0.25, 0.7567], ["Se", "2e", 0.8045, 0.25, 0.3585]], "relaxed_in": "r²SCAN+rVV10", "starting_structure": "a calculated one from the Open Quantum Materials Database"}, "values": {"refractive_index_at_long_wavelengths": 2.8, "electronic_permittivity": 7.83, "refractive_index_at_589_nm": 3.18, "refractive_index_at_589_nm_by_polarisation": {"at 48° from a": 2.72, "at 36° from c": 3.02, "along b": 3.73}, "birefringence_at_long_wavelengths": 0.468, "birefringence_at_589_nm": 1.009, "abbe_number": null, "onset_of_direct_absorption_at_1_per_μm_eV": 1.82, "onset_above_band_gap_eV": 0.24, "onset_of_direct_absorption_at_10_per_μm_eV": 2.45, "direct_absorption_at_589_nm_per_μm": 2.7, "efficiency_of_an_ideal_solar_cell_0.5_μm_thick_by_direct_absorption_percent": 21.9}, "ground_state": {"method": "r²SCAN+rVV10", "program": "dft", "energy_above_hull_meV_per_atom": 36, "magnetic_order": "none"}, "notes_on_the_results": {"notes": ["Every transition is moved up by 0.30 eV, which makes the least direct gap 1.80 eV, as in HSE06. The band gap in HSE06 is 1.59 eV, and without phonons nothing is absorbed between the two.", "The transition across r²SCAN+rVV10's least direct gap, at a point near k = (0.25, 0, 0.36), is weak: its Kane energy 2|p|²/m is 0.58 eV, as a mean over polarisations. The first transition at that point whose mean Kane energy is 1 eV or more lies 1.49 eV higher.", "Some polarisation reaches 1 per μm at 1.80 eV, and at 3.04 eV all of them do, a spread of 1.24 eV. The first polarisation lies at 21° from c and the last at 49° from c, 71° apart.", "Up to 9 eV, the mean ε₂, smoothed by 0.1 eV, has peaks of 5.8 at 2.7 eV and 11 at 4.5 eV.", "Light of 589 nm lies above the direct gap, so the index there is the real part of a complex one, which we haven't tested and which can change fast with the wavelength. The mean index rises by 0.1874 from 656 to 486 nm, for an Abbe number of 11.7, which doesn't count, since the crystal absorbs at or near those wavelengths.", "Sunlight (AM1.5G) offers 25.9 mA/cm² above the band gap of 1.59 eV, of which a film 500 nm thick on a mirror, with no reflection at its front, absorbs 18.6 by direct transitions. With only the radiative loss of a perfect absorber with that gap, a film's efficiency would be 21.9%."]}, "run_times": {"this_property": ["HSE06 single point with band energies (12 atoms, 70 k-points, bands at 6 k-points): 62 s on 16 vCPUs (Intel Xeon).", "r²SCAN+rVV10 single point with independent-particle optics (12 atoms, 60 k-points, 126 bands, k·p interpolation between the k-points): 96 s on 4 vCPUs (Intel Xeon).", "r²SCAN+rVV10 single point with independent-particle optics (12 atoms, 60 k-points, 1 k-point for the optics, 21 empty bands): 52 s on 4 vCPUs (Intel Xeon).", "Together these used 26 vCPU-minutes."]}}